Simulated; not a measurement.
{"formula": "Ba2MnSi2O7", "space_group": "P-42_1m", "property": "dielectric response", "method": {"name": "r²SCAN+U (U = 1.7 eV on Mn) finite displacements for the vibrations and the Born charges, by forces and Berry phases, and HSE06 perturbation theory for the electronic permittivity, at 0 K, in its magnetic order", "program": "dft", "known_error": "In our tests of this method on magnetic insulators in which HSE06 gave a value, most of them with a U, the electronic permittivity was typically 5% from the measured one (12 crystals, whose mean errors reached 10%), and the static one typically 7% (15, many measured at room temperature, whose mean errors reached 21%)."}, "notes": ["Perturbation theory here doesn't take r²SCAN with spin, so the electronic permittivity is HSE06's, on the same structure.", "The indices and the reflectance, at normal incidence, hold well below the gap and above the vibrations, and the polarisability is by Clausius and Mossotti's relation. A single permittivity is a mean over directions, and the single index and the reflectance follow from the mean electronic permittivity. The principal indices are listed lowest first, and the birefringence is their spread.", "Tensors have x along a and y in the plane of a and b, and a Born tensor is that of the atom at its site's listed position, with a row for each direction of the field. An element's sites are numbered in the structure's order.", "The listed frequencies are harmonic, at Γ and transverse, with each degenerate set given once. Stability away from Γ wasn't calculated.", "The static permittivity is for a cell that keeps its shape, so it leaves out any part from a piezoelectric strain.", "The remaining notes are on the crystal's structure and ground state.", "In our tests on oxides of divalent Mn or Ni, the gap in r²SCAN with a U was mostly too narrow, by up to 1.8 eV.", "r²SCAN+U can choose the wrong magnetic order, or give one to a crystal that really has none."], "structure": {"cell": {"a": 8.354, "c": 5.385}, "sites": [["Ba", "4e", 0.1655, 0.6655, 0.4902], ["Mn", "2a", 0, 0, 0], ["Si", "4e", 0.3652, 0.8652, 0.047], ["O", "2c", 0, 0.5, 0.86], ["O", "4e", 0.3603, 0.8603, 0.7492], ["O", "8f", 0.0768, 0.2006, 0.8158]], "relaxed_in": "r²SCAN+U (U = 1.7 eV on Mn)", "starting_structure": "a calculated one from the Open Quantum Materials Database"}, "values": {"static_permittivity": 8.38, "electronic_permittivity": 2.84, "ionic_permittivity": 5.55, "refractive_index": 1.68, "principal_refractive_indices": [1.68, 1.686, 1.686], "birefringence": 0.006, "reflectance_below_the_gap": 0.065, "electronic_polarisability_Å3_per_formula_unit": 17.0, "static_permittivity_tensor": [[8.82, 0, 0], [0, 8.82, 0], [0, 0, 7.5]], "electronic_permittivity_tensor": [[2.84, 0, 0], [0, 2.84, 0], [0, 0, 2.82]], "born_charges_e": [{"site": "Ba", "mean": 2.65, "tensor": [[2.57, 0.31, -0.12], [0.31, 2.57, -0.12], [-0.09, -0.09, 2.79]]}, {"site": "Mn", "mean": 2.11, "tensor": [[2.44, 0.01, 0], [-0.01, 2.44, 0], [0, 0, 1.45]]}, {"site": "Si", "mean": 2.98, "tensor": [[2.95, 0.03, -0.03], [0.03, 2.95, -0.03], [-0.01, -0.01, 3.04]]}, {"site": "O1", "mean": -2.01, "tensor": [[-2.2, 0.83, 0], [0.83, -2.2, 0], [0, 0, -1.64]]}, {"site": "O2", "mean": -1.89, "tensor": [[-1.64, -0.12, -0.07], [-0.12, -1.64, -0.07], [-0.03, -0.03, -2.38]]}, {"site": "O3", "mean": -1.89, "tensor": [[-1.72, -0.25, 0.08], [-0.3, -2.28, -0.08], [0.06, -0.01, -1.68]]}], "infrared_active_frequencies_cm-1": [77, 101, 117, 131, 132, 153, 170, 181, 185, 192, 244, 258, 307, 316, 346, 407, 441, 463, 514, 538, 558, 645, 817, 885, 888, 959, 973, 989], "permittivity_that_each_adds": [0.18, 0.01, 1.04, 0.21, 0.38, 0.01, 1.08, 0.01, 0.15, 0.91, 0.0, 0.25, 0.06, 0.12, 0.0, 0.28, 0.03, 0.26, 0.0, 0.0, 0.09, 0.01, 0.1, 0.0, 0.18, 0.02, 0.14, 0.03], "other_optical_frequencies_cm-1": [60, 88, 99, 115, 120, 137, 143, 185, 215, 237, 257, 294, 379, 422, 437, 446, 449, 565, 629, 881, 889, 954, 979], "highest_polar_longitudinal_frequency_cm-1": 1049}, "ground_state": {"method": "r²SCAN+U", "program": "dft", "energy_above_hull_meV_per_atom": 0, "magnetic_order": "antiferromagnetic"}, "notes_on_the_results": {"notes": ["Of the 5.55 that the ions add to the mean permittivity, 1.08 comes from the vibration at 170 cm⁻¹ (kinetic energy 65% O and 18% Ba), 1.04 from that at 117 cm⁻¹ (33% Ba, 31% O, 24% Mn and 11% Si) and 0.91 from that at 192 cm⁻¹ (39% O, 24% Ba, 20% Si and 17% Mn). The lowest vibration that adds 0.1 or more is at 77 cm⁻¹ (73% Ba and 17% O), and adds 0.18. The polar vibrations' mean frequency, weighted by what each adds and taken over inverse squares, is 159 cm⁻¹.", "The lowest optical vibration's kinetic energy is 91% Ba, and the highest one's 78% O and 22% Si.", "For comparison, the crystal was relaxed again and calculated wholly in PBEsol, with a U of 3.9 eV on Mn. Its volume there is 1.3% smaller. Its gap on the k-mesh is then 3.41 eV. That gives a mean electronic permittivity of 3.15 and a static one of 9.15, with the lowest vibration at 59 cm⁻¹. That relaxation, and any run in PBEsol with phonons or Berry phases, count in this record's times, but not in its values."]}, "run_times": {"this_property": ["r²SCAN+U finite-difference Γ-point phonons with their ground state (24 atoms, 24 k-points, spin-polarised): 88 s on one H100 GPU.", "r²SCAN+U single point with Berry-phase polarisation, 9 runs (24 atoms, 45 k-points, spin-polarised): 2.0 to 18 min each on 4 vCPUs, summing to 54 min.", "r²SCAN+U single point with Berry-phase polarisation, 15 runs (24 atoms, 45 k-points, spin-polarised): 49 s to 2.1 min each on 16 vCPUs, summing to 19 min.", "HSE06 single point (24 atoms, 8 k-points, spin-polarised): 33 s on 16 vCPUs (AMD EPYC).", "HSE06 DFPT permittivity and Born charges with their ground state (24 atoms, 8 k-points, spin-polarised): 6.0 min on 32 vCPUs (AMD EPYC).", "PBEsol+U single point (24 atoms, 24 k-points, spin-polarised): 20 s on 4 vCPUs (AMD EPYC).", "PBEsol+U single point (24 atoms, 175 k-points, spin-polarised): 18 s on 16 vCPUs (AMD EPYC).", "PBEsol+U relaxation (24 atoms, 24 k-points, spin-polarised, 6 steps): 14 s on 16 vCPUs (AMD EPYC).", "PBEsol+U single point with band energies, 2 runs (24 atoms, 175 k-points, spin-polarised): 21 s (bands at 6 k-points) and 32 s (bands at 43 k-points) on 16 vCPUs (AMD EPYC).", "PBEsol+U DFPT Γ-point phonons, permittivity and Born charges with their ground state (24 atoms, 24 k-points, further k-points of its own for the field's response, spin-polarised): 2.2 min on 16 vCPUs (Intel Xeon).", "Together these used 13 vCPU-hours and 88 s of an H100."]}}